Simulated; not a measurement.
{"material": "amorphous Ti₀.₉Be₀.₁O₁.₉ on GaN", "family": "amorphous insulators on GaN and silicon carbide", "design": {"channel": "GaN", "host": "Ti", "guest": "Be", "share": 0.1, "nitrogen": 0}, "what": "one cell of amorphous Ti₀.₉Be₀.₁O₁.₉", "formula": "Be4Ti33O70", "method": "Quenched from the melt with the learned potential PET-MAD, which also gave the vibrations, and relaxed with its cell in r²SCAN (our DFT code). The gap with vibrations is from one snapshot, so its difference from the gap at rest is noisy. A gap is at Γ. It passes over one filled level for every 20 anions, and up to as many empty ones that are spread over fewer than ten atoms. The number of empty levels that are passed over is 2 in r²SCAN, 0 in HSE06, and in dielectric-dependent PBE0 0 at rest and 1 in the snapshot. So those four gaps may not all end on the same level. With no empty level passed over in each, and the same filled ones, the gaps would be 3.48, 4.70, 5.41 and 5.05 eV. Our DFT code is version 0.2.0, and VASP is version 6.6.1, in our patched build r10. PET-MAD gives forces in two ways, as the gradient of its energy and by a quicker direct prediction, which needn't agree with it. This cell was quenched with the gradient, and the glasses in the method's own check against measurements with the direct forces. The optical permittivity is from r²SCAN in VASP.", "check_against_measurements": {"summary": "Barriers for holes were compared with 18 photoemission values from three groups, mostly of simple oxides on GaN. A change of insulator within one group's values was 0.63 eV off, against 1.03 eV for predicting no change, but among the metal oxides alone it was hardly better than predicting no change. Barriers for electrons failed the same check (1.6 eV off, no better than no change), and oxynitrides, the interface's own dipole and the other properties are unchecked.", "properties": {"barrier for holes": {"bar": "missed, with an error in a change of 0.63 eV, where 0.5 was allowed and predicting no change gives 1.03", "least_change_taken_as_resolved": "0.65 eV"}}, "failed": {"barrier for electrons": "an error in a change of 1.63 eV, against a bar of 0.50 and 1.60 for predicting no change"}}, "known_limit": "Against 12 measured cases on GaN and SiC, ten of this method's conduction edges were within about 0.8 eV, as often high as low. MgO's was about 3 eV too low, and that of an oxide of Al and Ti 1.5 eV too high. So a change in the barrier for electrons between insulators was no better than predicting none.", "caveats": ["By our own rule, a cell is partly crystallised if its cations' strongest Bragg peak is over half a perfect crystal's. Glassy ones have 0.15 to 0.4 of it, and some lie between.", "The hybrid's gaps of these glasses can miss those of real films by about 2 eV either way. Silica's is 9.9 eV against a measured 8.9 (Afanas'ev and Stesmans, 2000), and MgO's barriers on GaN are 2.3 eV for holes and 0.1 for electrons, against a measured 1.2 and 2.8 (Supardan and colleagues, 2019)."], "quench_ps": 14.7, "partly_crystallised": false, "density_g_cm3": 3.028, "optical_permittivity_zz": 4.098, "gap_ev": {"r2scan": 3.54, "hse06": 4.696, "dielectric_dependent_pbe0": 5.406, "dielectric_dependent_pbe0_with_vibrations": 5.159}, "cations": {"Be": {"anions_around": 3.25, "median_bond_angstrom": 1.547}, "Ti": {"anions_around": 5.212, "median_bond_angstrom": 1.9}}, "largest_force_left_ev_angstrom": 0.023, "structure_from_learned_potential": {"lattice_angstrom": [[11.453, 0.0, 0.0], [0.0, 11.453, 0.0], [0.0, 0.0, 11.453]], "sites_fractional": [["O", 0.4004, 0.2357, 0.5428], ["O", 0.5414, 0.6395, 0.7381], ["O", 0.713, 0.6824, 0.0029], ["O", 0.6782, 0.1875, 0.4019], ["O", 0.7314, 0.362, 0.0203], ["O", 0.6828, 0.0945, 0.1648], ["Ti", 0.1098, 0.4634, 0.3645], ["Ti", 0.428, 0.8407, 0.0151], ["Ti", 0.4145, 0.1187, 0.944], ["Ti", 0.2838, 0.3946, 0.8435], ["Ti", 0.0301, 0.2017, 0.3104], ["Ti", 0.2276, 0.8182, 0.2985], ["Ti", 0.4808, 0.77, 0.27], ["O", 0.7006, 0.3381, 0.2447], ["O", 0.3143, 0.3676, 0.6792], ["O", 0.8118, 0.4593, 0.8115], ["Ti", 0.8693, 0.5415, 0.4248], ["O", 0.8936, 0.6883, 0.1655], ["O", 0.7402, 0.9704, 0.9506], ["Ti", 0.611, 0.4706, 0.2861], ["O", 0.5075, 0.9911, 0.008], ["O", 0.1521, 0.4534, 0.9071], ["Ti", 0.665, 0.9607, 0.0838], ["Be", 0.0609, 0.7912, 0.9909], ["O", 0.8812, 0.1597, 0.5706], ["O", 0.5025, 0.3751, 0.4052], ["O", 0.2514, 0.4175, 0.4283], ["O", 0.4558, 0.6818, 0.9778], ["O", 0.5751, 0.8193, 0.1286], ["Ti", 0.8297, 0.403, 0.1399], ["Ti", 0.2927, 0.1149, 0.2208], ["Ti", 0.7602, 0.1886, 0.2626], ["O", 0.7116, 0.4816, 0.4285], ["Ti", 0.0268, 0.5791, 0.1465], ["O", 0.9385, 0.494, 0.2871], ["O", 0.0498, 0.5798, 0.461], ["O", 0.2954, 0.2331, 0.8499], ["O", 0.9474, 0.4769, 0.0593], ["Ti", 0.1724, 0.9942, 0.5378], ["O", 0.6074, 0.4936, 0.9101], ["O", 0.9539, 0.8841, 0.3715], ["O", 0.4084, 0.7996, 0.6723], ["Ti", 0.374, 0.4029, 0.5158], ["Ti", 0.9291, 0.4398, 0.7201], ["O", 0.86, 0.6926, 0.4283], ["O", 0.8633, 0.452, 0.5712], ["O", 0.0349, 0.3245, 0.4019], ["O", 0.4011, 0.0705, 0.7782], ["Be", 0.5481, 0.7845, 0.7174], ["O", 0.6292, 0.8557, 0.6382], ["O", 0.1504, 0.5063, 0.2198], ["Be", 0.7314, 0.4376, 0.9095], ["O", 0.3143, 0.1083, 0.0649], ["O", 0.9941, 0.037, 0.8017], ["Ti", 0.3917, 0.6379, 0.6846], ["O", 0.4041, 0.5567, 0.5551], ["O", 0.7362, 0.5377, 0.1904], ["O", 0.0901, 0.742, 0.2648], ["O", 0.3302, 0.8817, 0.8945], ["O", 0.5893, 0.8215, 0.8461], ["O", 0.0247, 0.5647, 0.752], ["Ti", 0.0192, 0.7459, 0.4638], ["O", 0.7643, 0.9824, 0.4901], ["O", 0.1657, 0.2085, 0.2299], ["O", 0.8455, 0.8562, 0.7625], ["O", 0.7085, 0.0733, 0.7241], ["O", 0.1788, 0.909, 0.6963], ["Ti", 0.3272, 0.9253, 0.7368], ["Ti", 0.5124, 0.2079, 0.4236], ["Ti", 0.615, 0.933, 0.5022], ["Ti", 0.718, 0.1525, 0.5848], ["O", 0.4272, 0.156, 0.3044], ["O", 0.0984, 0.6612, 0.0222], ["Ti", 0.9416, 0.8356, 0.2061], ["Ti", 0.9204, 0.0157, 0.4587], ["O", 0.6786, 0.3018, 0.6026], ["Ti", 0.1274, 0.6046, 0.8598], ["O", 0.7786, 0.8666, 0.1787], ["Ti", 0.7146, 0.9298, 0.7951], ["O", 0.0683, 0.7841, 0.8559], ["O", 0.1692, 0.848, 0.4565], ["O", 0.3952, 0.4279, 0.9462], ["Ti", 0.7191, 0.7013, 0.1548], ["O", 0.0032, 0.7679, 0.6112], ["O", 0.3215, 0.0239, 0.5833], ["Ti", 0.5331, 0.3868, 0.0144], ["O", 0.347, 0.728, 0.3486], ["O", 0.9036, 0.2664, 0.1982], ["O", 0.9868, 0.2936, 0.746], ["O", 0.5593, 0.0776, 0.535], ["O", 0.5444, 0.8708, 0.3733], ["O", 0.5125, 0.4326, 0.1623], ["O", 0.2472, 0.9774, 0.2786], ["Ti", 0.3147, 0.1878, 0.6818], ["O", 0.2751, 0.5949, 0.7843], ["O", 0.5802, 0.6449, 0.2711], ["O", 0.0198, 0.8808, 0.0826], ["Ti", 0.0014, 0.1459, 0.691], ["Ti", 0.0038, 0.8791, 0.7423], ["Be", 0.7354, 0.4056, 0.5407], ["O", 0.5155, 0.2305, 0.9759], ["O", 0.3526, 0.8214, 0.1532], ["O", 0.0093, 0.9846, 0.5944], ["O", 0.0848, 0.0873, 0.4238], ["O", 0.1623, 0.156, 0.6474], ["O", 0.8893, 0.1029, 0.3244], ["Ti", 0.5861, 0.6572, 0.9027]]}, "structure_after_r2scan": {"lattice_angstrom": [[11.487, -0.025, -0.163], [-0.025, 11.621, 0.038], [-0.163, 0.038, 11.241]], "sites_fractional": [["O", 0.4056, 0.2367, 0.5473], ["O", 0.5349, 0.6441, 0.734], ["O", 0.7098, 0.6844, 0.0064], ["O", 0.676, 0.1839, 0.401], ["O", 0.7246, 0.3672, 0.0242], ["O", 0.6819, 0.0978, 0.1615], ["Ti", 0.1056, 0.4609, 0.3702], ["Ti", 0.4291, 0.8398, 0.0156], ["Ti", 0.4153, 0.119, 0.946], ["Ti", 0.284, 0.3897, 0.8414], ["Ti", 0.0282, 0.2014, 0.307], ["Ti", 0.227, 0.8171, 0.2995], ["Ti", 0.4778, 0.7686, 0.2721], ["O", 0.7048, 0.3432, 0.2538], ["O", 0.3103, 0.3657, 0.6773], ["O", 0.8166, 0.4483, 0.8145], ["Ti", 0.8643, 0.5402, 0.4271], ["O", 0.8911, 0.6887, 0.1682], ["O", 0.7399, 0.9678, 0.9532], ["Ti", 0.6098, 0.4741, 0.2877], ["O", 0.5076, 0.9906, 0.0102], ["O", 0.1598, 0.4594, 0.907], ["Ti", 0.6634, 0.9613, 0.0855], ["Be", 0.0641, 0.789, 0.9901], ["O", 0.8829, 0.1576, 0.5687], ["O", 0.5018, 0.3727, 0.405], ["O", 0.2507, 0.411, 0.4258], ["O", 0.455, 0.6827, 0.9792], ["O", 0.5744, 0.8197, 0.132], ["Ti", 0.8296, 0.4079, 0.1473], ["Ti", 0.2872, 0.1117, 0.2199], ["Ti", 0.7583, 0.1918, 0.2615], ["O", 0.7068, 0.4857, 0.4374], ["Ti", 0.0246, 0.5836, 0.1475], ["O", 0.934, 0.4901, 0.2915], ["O", 0.0524, 0.5785, 0.4658], ["O", 0.2974, 0.2312, 0.8515], ["O", 0.9393, 0.4833, 0.0602], ["Ti", 0.1714, 0.9934, 0.5333], ["O", 0.6107, 0.4984, 0.9042], ["O", 0.9535, 0.8827, 0.3715], ["O", 0.4095, 0.8051, 0.6624], ["Ti", 0.3753, 0.4012, 0.5156], ["Ti", 0.9346, 0.435, 0.7255], ["O", 0.8617, 0.69, 0.427], ["O", 0.8676, 0.4462, 0.5722], ["O", 0.0364, 0.3198, 0.4032], ["O", 0.4044, 0.0719, 0.7791], ["Be", 0.5455, 0.7858, 0.715], ["O", 0.632, 0.8545, 0.6391], ["O", 0.1438, 0.5057, 0.2235], ["Be", 0.7318, 0.4406, 0.9101], ["O", 0.3123, 0.102, 0.0636], ["O", 0.0011, 0.0374, 0.8034], ["Ti", 0.3859, 0.6446, 0.6748], ["O", 0.4007, 0.5541, 0.551], ["O", 0.734, 0.5413, 0.1983], ["O", 0.0883, 0.7388, 0.2673], ["O", 0.3334, 0.8815, 0.891], ["O", 0.5884, 0.8206, 0.8469], ["O", 0.0213, 0.5661, 0.7522], ["Ti", 0.0203, 0.7425, 0.4629], ["O", 0.763, 0.982, 0.4872], ["O", 0.161, 0.2044, 0.2245], ["O", 0.8506, 0.858, 0.7666], ["O", 0.7138, 0.0683, 0.724], ["O", 0.182, 0.9123, 0.6945], ["Ti", 0.3316, 0.9278, 0.7314], ["Ti", 0.5119, 0.2088, 0.4246], ["Ti", 0.6139, 0.9359, 0.503], ["Ti", 0.7207, 0.1519, 0.5847], ["O", 0.4221, 0.1559, 0.3052], ["O", 0.0977, 0.6606, 0.0232], ["Ti", 0.9402, 0.8347, 0.2043], ["Ti", 0.9178, 0.014, 0.4552], ["O", 0.6824, 0.299, 0.604], ["Ti", 0.13, 0.6073, 0.8579], ["O", 0.7778, 0.8659, 0.181], ["Ti", 0.717, 0.926, 0.7944], ["O", 0.0761, 0.7852, 0.8544], ["O", 0.1687, 0.8467, 0.4571], ["O", 0.4045, 0.4299, 0.9315], ["Ti", 0.716, 0.7037, 0.1596], ["O", 0.0063, 0.7711, 0.6114], ["O", 0.3216, 0.0268, 0.5786], ["Ti", 0.5408, 0.3863, 0.0108], ["O", 0.3463, 0.7292, 0.3543], ["O", 0.9013, 0.2697, 0.1966], ["O", 0.9973, 0.2919, 0.7474], ["O", 0.5599, 0.0776, 0.5372], ["O", 0.5421, 0.8729, 0.3725], ["O", 0.5145, 0.4329, 0.1585], ["O", 0.2443, 0.9749, 0.279], ["Ti", 0.3158, 0.1869, 0.6812], ["O", 0.2707, 0.6065, 0.7739], ["O", 0.5755, 0.6443, 0.2748], ["O", 0.0192, 0.8766, 0.0796], ["Ti", 0.0057, 0.1455, 0.691], ["Ti", 0.0076, 0.8822, 0.7423], ["Be", 0.7374, 0.4045, 0.5461], ["O", 0.515, 0.2311, 0.9804], ["O", 0.351, 0.8198, 0.1536], ["O", 0.0107, 0.9865, 0.5934], ["O", 0.0825, 0.0846, 0.4191], ["O", 0.1637, 0.1548, 0.645], ["O", 0.8868, 0.1027, 0.3193], ["Ti", 0.5819, 0.6582, 0.9014]]}, "run_times": ["r²SCAN and HSE06 on the channel's crystal in our DFT code (4 atoms): 11 s on 16 vCPUs (Intel Xeon).", "melt and quench of the insulator on the channel with PET-MAD, 10 runs (290 atoms): 1,353 to 1,752 s each on 16 vCPUs (AMD EPYC).", "r²SCAN relaxation of the stack in our DFT code, 10 runs (380 atoms): 423 to 1,025 s each on 16 vCPUs (Intel Xeon).", "melt, quench and vibrations of the glass with PET-MAD, on its energy's gradient, 6 runs (107 atoms): 2,519 to 2,680 s each on 4 vCPUs (Intel Xeon).", "r²SCAN relaxation of the glass in our DFT code, 6 runs (107 atoms): 161 to 912 s each on 16 vCPUs (AMD EPYC, Intel Xeon).", "levels of the glass in our DFT code, once with HSE06 and twice with dielectric-dependent PBE0, 6 runs (107 atoms): 294 to 857 s each on 16 vCPUs (AMD EPYC, Intel Xeon)."]}